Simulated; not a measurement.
{"formula": "Al2GeCl8", "space_group": "C2/m", "property": "effective masses", "method": {"name": "r²SCAN+rVV10 without spin–orbit coupling or phonons, as the bare bands' conductivity masses, averaged over each edge's carriers at 300 K", "program": "The DFT code and BoltzTraP2 26.3.1", "known_error": "We have no test on bands as narrow as its holes', whose masses depend strongly on the functional, and whose real carriers often hop as small polarons, while in our tests the electrons' masses of 12 semiconductors were 8% off HSE06's."}, "notes": ["A carrier's mass is the harmonic mean over directions.", "The distance to the next band is the least at one k-point, among the states within 0.1 eV of the edge.", "Coordinates of k are in the reciprocal axes of the conventional cell.", "The remaining notes are on the crystal's structure and ground state.", "The gap of a halide in r²SCAN+rVV10 is typically 25 to 35% too narrow, by our tests."], "caution": "Some of these results are doubtful; see the notes after them.", "structure": {"cell": {"a": 12.775, "b": 7.623, "c": 6.117, "beta": 96.39}, "sites": [["Al", "4i", 0.1859, 0, 0.6377], ["Ge", "2a", 0, 0, 0], ["Cl", "4i", 0.1766, 0, 0.2816], ["Cl", "4i", 0.3459, 0, 0.7596], ["Cl", "8j", 0.0981, 0.2209, 0.7489]], "relaxed_in": "r²SCAN+rVV10", "starting_structure": "a calculated one from the Open Quantum Materials Database"}, "values": {"electron_mass_mₑ": 1.5, "electron_masses_by_direction_mₑ": {"at 4° from [10−1]": 1.1, "at 29° from the normal to the ab plane": 1.4, "along b": 2.7}, "electron_density_of_states_mass_mₑ": 1.5, "effective_density_of_conduction_states_at_300_K_per_cm3": 4.6e+19, "conduction_bottom_at": "zone-boundary point k = (0, 0, 0.5)", "distance_to_the_next_conduction_band_eV": 0.29, "hole_mass_mₑ": 4.6, "hole_masses_by_direction_mₑ": {"normal to the bc plane": 2.2, "along b": 7.8, "along c": 16}, "hole_density_of_states_mass_mₑ": 8.4, "effective_density_of_valence_states_at_300_K_per_cm3": 6.1e+20, "valence_top_at": "near k = (0.86, 0, −0.21)", "distance_to_the_next_valence_band_eV": 0.57}, "ground_state": {"method": "r²SCAN+rVV10", "program": "dft", "energy_above_hull_meV_per_atom": 46, "magnetic_order": "none"}, "notes_on_the_results": {"notes": ["HSE06 puts the valence top at zone-boundary point k = (1, 0, −0.5), so the holes' masses may differ from these.", "The remaining notes are on the crystal's structure and ground state.", "The crystal's relaxation moved far from the starting structure."]}, "run_times": {"this_property": ["r²SCAN+rVV10 single point with band energies, 5 runs (11 atoms, 30 k-points): from 10 s (bands at 82 k-points) to 25 s (bands at 57 k-points) on 16 vCPUs (Intel Xeon), summing to 87 s.", "r²SCAN+rVV10 single point with band energies (11 atoms, 30 k-points, bands at 1 k-point): 15 s on 4 vCPUs (Intel Xeon).", "BoltzTraP2, band interpolation and Boltzmann transport (11 atoms, 3 bands, 393 irreducible k-points): 4 s on 4 vCPUs (AMD EPYC).", "Together these used 24 vCPU-minutes."]}}